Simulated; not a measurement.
{"defect": "a vacancy of O", "place": "6.2 Å from the electrode's outer plane at interface 1, in the amorphous HfO₂", "stack": "amorphous HfO₂ between TiN(001) electrodes", "series": ["A vacancy of O, in a stack of amorphous HfO₂ between TiN(001) electrodes, by its depth"], "model": "The clean cell has 289 atoms and an area of 116 Å², with sides of 10.8 and 10.8 Å. It repeats the electrode and the oxide with no vacuum, so it's a shorted capacitor with two interfaces, whose outer planes of metal are 18.8 Å apart. The electrode is 5 atomic planes of rock-salt TiN(001). It has r²SCAN's lattice. The oxide has its exact formula, with no further oxygen for the electrode. So thin a glass lies partly in layers along the electrodes. The learned potential PET-MAD melted the oxide and cooled it over 19 ps to its bulk's density, with springs that kept the electrode whole and the layers from mixing. r²SCAN took the lowest of 3 such stacks, tried 14 local disturbances on it (none of the last round lowered it by over 0.06 eV), and relaxed its atoms and period. It is one model, and a real interface has many structures. A barrier comes from a straight line through the oxide's inner potentials, extended towards the metal, though in a glass they can bend. ", "method": "Plane-wave PAW DFT, with waves that fade out about a cutoff of 510 eV and end at 561, a shifted 2×2×1 k-mesh and 0.2 eV of Gaussian smearing, extrapolated to none. The meta-GGA r²SCAN and the screened hybrid HSE06 each relaxed all the atoms, and the meta-GGA LAK is a single point on r²SCAN's structures. Each functional's last run had a search for lower electronic states, and a free spin unless a note says otherwise. A hybrid gives the oxide the widest gap of these, and is the least suited to the metal. The learned potential PET-MAD relaxed 9 starts at this site. r²SCAN relaxed 2 of the resulting forms and the unrelaxed site, and then the lowest with its ions moved as for a higher and a lower charge. HSE06 began from r²SCAN's lowest, from any near rival of another charge, from the unrelaxed site, and with those moves if a level lay near the Fermi level. Before r²SCAN's lowest form was chosen, another learned potential relaxed 64 distortions of the best so far, and r²SCAN relaxed 2 of the new forms that it gave. The lattice is the clean stack's. Every formation energy includes r²SCAN's step to a 4×4×1 mesh, which is +0.08 eV. The oxide's band edges are its bulk's in the same functional, lined up by the potential at its inner atoms. A glass's lie in the tails of its bands. The cell is neutral, so any charge on the defect comes from the electrodes, whose Fermi level sets it. Every value is for this cell's 8.6 × 10¹³ defects per cm², with no correction to a lone defect. Inside the oxide that density favours smaller charges, lowers a positive defect's levels and raises a negative one's. No value has vibrations or temperature.", "known_errors": "Against 10 measured barriers for electrons, in stacks with stoichiometric interfaces, HSE06 was 1.34 eV off on average (42% of their size), mostly too low. That failed our check, as it did no better between like cases than predicting no change. Against 8 measured barriers for electrons, in stacks with oxidised interfaces, HSE06 was 0.80 eV off on average (25% of their size), mostly too low. That failed our check, as it did no better between like cases than predicting no change. A defect's shift of the barrier had the measured sign in 9 of 9 cases in HSE06, as a median over sites, though 7 of those medians were under 0.1 eV. No formation energy or size of a shift was checked. Where this model's barriers differ from a real gate's, a defect inside the oxide can take another charge there, and its energy differs by about its charge times that. In r²SCAN, doubling the cell's area (at one k-point) lowered the formation energies of charged defects inside the oxide by 0.07 to 0.21 eV in HfO₂ (four cases, averaging 3.5% of their mean size) and by 0.4 to 0.5 eV in SiO₂ (three, 23%). It moved two in amorphous Al₂O₃ by −0.1 and +0.7 eV, the second of which had rebuilt the small cell's glass, and two at an interface by up to 0.06 eV. A harder search, from other random starts, agreed within 0.02 eV in 22 of 23 sampled cases, and lowered one O vacancy in a glass by 1.4 eV (23%). Both used only PET-MAD. Further starts from another learned potential lowered 5 of 50 cases by over 0.1 eV, by a median of 0.4 eV (19%) and up to 4.8, and the method says whether this case had those. No search annealed, so a lower form can still be missed, above all in a glass.", "notes": ["In HSE06 and r²SCAN the bonding also changed over 5 Å from the defect (14 bonds), which is particular to this model, and the bands' shifts include that dipole. Atoms there moved by up to 1.1 Å, so in another cell the energy could differ by half an eV or more.", "By a continuum model that is good to about a factor of two, with a charge of +2 its periodic copies raise the formation energy by roughly 0.1 eV, against a lone defect's between the same electrodes."], "conventions": "A formation energy exchanges atoms with O₂ molecules. Edges and peaks count from the Fermi level, and the near atoms' places from the defect, with z rising through the oxide from interface 1 to 2. The barrier runs from the Fermi level to the oxide's conduction edge, and HSE06's is for its own relaxed stack. The bands' shift fades towards a far electrode because the two are shorted. A peak is one in the density of Kohn–Sham states on the oxide's atoms near the defect, between −5 and +2.8 eV, and isn't a charge transition level. An orbital of both spins that lay wholly on those atoms would count as two states. The defect's charge state counts from the clean site, and is inferred from the count of electrons, the spin and the electrode's gain of Bader electrons, where those agree. Other charge states are given if they were found within 0.7 eV in r²SCAN, or 0.35 in HSE06. The electrode's gain is a tenth to four fifths of the charge, since the oxide's polarisation offsets part of it, and its outer layer can take part. The energy of moving this site's O atom elsewhere is the vacancy's formation energy plus that of the O in its new place, in a separate cell with r²SCAN's structure, so the two don't interact. A negative scavenging energy means that the electrode's interior would take it. An O that is added at the interface often takes another's site and pushes that one along it or into the oxide, so its energy depends on this model's structure.", "the_site_in_the_clean_stack_in_r²SCAN": [{"atom": "O141", "bonds_angstrom": ["Hf 2.02", "Hf 2.08", "Hf 2.10"], "bader_charge": -1.33}], "formation_energy_eV": {"HSE06": 5.28, "LAK": 6.41, "r²SCAN": 6.02}, "inferred_charge_state": {"HSE06": "+2", "LAK": "+2", "r²SCAN": "+2"}, "other_charge_states_found_eV_higher": {"LAK": {"+1": 0.15}, "r²SCAN": {"+1": 0.35}}, "scavenging_energies_eV": {"between the electrode's inner atoms": {"HSE06": 6.94, "LAK": 8.32, "r²SCAN": 7.61}, "in a vacancy of N that the electrode already has": {"HSE06": 1.25, "LAK": 1.9, "r²SCAN": 1.39}}, "electron_barrier_of_the_clean_interface_eV": {"HSE06": 1.36, "LAK": 1.04, "r²SCAN": 1.04}, "agreement_of_the_functionals": {"formation_energy": "the same sign in all, with a spread of 1.13 eV, or 19% of its mean size"}, "relaxed_structure": {"HSE06": {"bonds_angstrom": {"Hf162": {"O212": 1.96, "O254": 2.0, "O237": 2.02, "O215": 2.03, "O253": 2.24, "O223": 2.26}, "Hf222": {"O212": 1.93, "O268": 2.08, "O270": 2.1, "O246": 2.11, "O160": 2.2, "O262": 2.2}, "Hf171": {"O223": 2.01, "O232": 2.01, "O137": 2.1, "O215": 2.11, "O131": 2.14, "O230": 2.23}}, "distances_across_the_vacancy_angstrom": {"Hf162–Hf171": {"now": 3.17, "clean": 3.19}, "Hf162–Hf222": {"now": 3.62, "clean": 3.27}, "Hf222–Hf171": {"now": 4.37, "clean": 4.05}}, "new_bonds_between_host_atoms_angstrom": {"Hf147–O288": 2.16, "O153–Hf189": 2.26, "Hf156–O264": 2.8, "Hf162–O223": 2.26, "Hf171–O215": 2.11, "O178–Hf205": 2.43, "O182–Hf189": 2.26, "Hf185–O280": 2.66, "Hf187–O280": 2.78, "Hf187–O284": 2.47, "Hf192–O276": 2.15, "Hf199–O282": 2.14, "O217–Hf231": 2.64, "O255–Hf281": 2.56}, "broken_bonds_angstrom": {"Hf140–O268": 3.08, "Hf156–O179": 3.37, "Hf161–O212": 3.28, "Hf161–O254": 2.83, "O163–Hf190": 2.86, "O169–Hf192": 3.03, "Hf171–O253": 3.25, "Hf174–O288": 3.54, "O177–Hf277": 3.4, "O180–Hf260": 2.85, "Hf187–O276": 3.27, "Hf189–O215": 4.13, "Hf189–O282": 3.19, "Hf192–O226": 2.97, "O194–Hf231": 3.14, "O215–Hf219": 3.61}, "largest_move_of_a_host_atom_angstrom": {"within 5 Å": 1.31, "beyond": 1.1}, "near_atoms_angstrom": {"O223": [1.02, -1.48, 0.17], "O212": [0.23, 0.88, -1.64], "O268": [-1.92, 0.58, 0.46], "Hf162": [1.94, 0.28, -0.89], "O215": [1.65, 1.1], "Hf171": [0.83, -0.57, 1.95], "Hf222": [-1.61, 0.26, -1.58], "O137": [-0.66, 0.71, 2.69], "O270": [-1.31, -1.79, -1.93], "O237": [2.28, -1.27, -2.13], "O155": [-1.94, -2.64, 0.78], "Hf199": [-1.44, 2.43, 1.84], "Hf195": [-3.18, -1.06], "O208": [-0.88, 3.46, 0.03], "O253": [3.52, -0.91, 0.16], "O131": [-0.26, -1.94, 3.18], "Hf221": [2.59, -2.67, -0.7], "O160": [-3.6, -0.53, -1.08], "O254": [2.97, 1.66, -1.91], "O232": [2.38, -1.62, 2.69], "O230": [1.72, 0.78, 3.48], "O262": [-2.82, 2.08, -1.89], "O246": [-2.11, 0.2, -3.62]}}, "r²SCAN": {"bonds_angstrom": {"Hf162": {"O212": 1.96, "O215": 1.99, "O237": 2.0, "O254": 2.01, "O253": 2.3, "O223": 2.34}, "Hf222": {"O212": 1.95, "O268": 2.08, "O270": 2.1, "O246": 2.12, "O262": 2.18, "O160": 2.24}, "Hf171": {"O223": 2.0, "O232": 2.08, "O137": 2.09, "O131": 2.14, "O230": 2.18, "O215": 2.19, "O253": 2.74}}, "distances_across_the_vacancy_angstrom": {"Hf162–Hf171": {"now": 3.14, "clean": 3.18}, "Hf162–Hf222": {"now": 3.63, "clean": 3.27}, "Hf222–Hf171": {"now": 4.44, "clean": 4.05}}, "new_bonds_between_host_atoms_angstrom": {"Hf134–O159": 2.5, "Hf162–O223": 2.34, "Hf171–O215": 2.19, "O182–Hf189": 2.56, "Hf192–O276": 2.27}, "broken_bonds_angstrom": {"Hf140–O268": 2.99, "Hf156–O179": 2.94, "Hf161–O212": 3.09, "Hf189–O215": 3.6, "O215–Hf219": 3.59}, "largest_move_of_a_host_atom_angstrom": {"within 5 Å": 1.25, "beyond": 0.36}}}, "other_minima_without_the_electronic_search": {"HSE06": [{"eV_higher": 0.83, "spin_in_the_oxide_muB": 1.0}, {"spin_in_the_oxide_muB": 0.9}, {"eV_higher": 1.11}], "r²SCAN": [{"eV_higher": 0.35, "spin_in_the_oxide_muB": 1.0}, {"eV_higher": 0.41, "spin_in_the_oxide_muB": 0.9}, {"eV_higher": 0.47}, {"eV_higher": 0.62}]}, "electrons": {"HSE06": {"oxide_edges_nearest_the_defect_in_the_clean_stack_eV": {"valence": -4.27}, "those_edges_as_the_layer_of_defects_shifts_them_eV": {"valence": -4.59}, "peaks_that_it_adds_in_that_gap": "none found", "bader_electrons_gained_by_the_electrode": 0.83, "bader_charges": {"Hf162": 2.73, "Hf222": 2.73, "Hf171": 2.72}, "their_changes_from_the_clean_stack": {"Hf162": 0.0, "Hf222": -0.05, "Hf171": -0.03}, "spin_on_the_near_atoms_muB": 0.0, "shift_of_the_oxide's_bands_eV_by_distance_from_that_interface": {"4 Å": -0.35, "7 Å": -0.28, "10 Å": -0.15, "12 Å": -0.04, "15 Å": 0.01}}, "LAK": {"oxide_edges_nearest_the_defect_in_the_clean_stack_eV": {"valence": -3.64}, "those_edges_as_the_layer_of_defects_shifts_them_eV": {"valence": -4.03, "conduction": 0.56}, "peaks_that_it_adds_in_that_gap": "none found", "bader_electrons_gained_by_the_electrode": 0.9, "bader_charges": {"Hf162": 2.73, "Hf222": 2.74, "Hf171": 2.73}, "their_changes_from_the_clean_stack": {"Hf162": -0.01, "Hf222": -0.04, "Hf171": -0.02}, "spin_on_the_near_atoms_muB": 0.0, "shift_of_the_oxide's_bands_eV_by_distance_from_that_interface": {"4 Å": -0.37, "7 Å": -0.39, "10 Å": -0.25, "12 Å": -0.17, "15 Å": -0.09}}, "r²SCAN": {"oxide_edges_nearest_the_defect_in_the_clean_stack_eV": {"valence": -3.48}, "those_edges_as_the_layer_of_defects_shifts_them_eV": {"valence": -3.86, "conduction": 0.59}, "peaks_that_it_adds_in_that_gap": "none found", "bader_electrons_gained_by_the_electrode": 0.85, "bader_charges": {"Hf162": 2.68, "Hf222": 2.69, "Hf171": 2.68}, "their_changes_from_the_clean_stack": {"Hf162": -0.01, "Hf222": -0.04, "Hf171": -0.02}, "spin_on_the_near_atoms_muB": 0.0, "shift_of_the_oxide's_bands_eV_by_distance_from_that_interface": {"4 Å": -0.36, "7 Å": -0.37, "10 Å": -0.24, "12 Å": -0.16, "15 Å": -0.08}}}, "run_times": ["search of the defect's forms with the learned potential PET-MAD, 5 runs (288 to 290 atoms): 112 to 449 s each on 16 vCPUs (AMD EPYC, Intel Xeon).", "relaxation with r²SCAN, 18 runs (288 to 290 atoms): 139 to 804 s each on 16 vCPUs (AMD EPYC).", "single point with r²SCAN, 14 runs (288 to 290 atoms): 280 to 1,337 s each on 32 vCPUs (AMD EPYC, Intel Xeon).", "relaxation with r²SCAN, 7 runs (288 atoms): 578 to 1,789 s each on 32 vCPUs (AMD EPYC, Intel Xeon).", "relaxations with a learned potential, and not DFT, 5 runs (288 to 290 atoms): 8 to 16 s each on one shared H100.", "single point with HSE06, 6 runs (288 to 290 atoms): 266 to 658 s each on one H200.", "relaxation with HSE06, 6 runs (288 to 289 atoms): 69 to 146 s each on one H200.", "single point with HSE06 (289 atoms): 296 s on one H100.", "single point with LAK, 8 runs (288 to 290 atoms): 697 to 1,785 s each on 32 vCPUs (AMD EPYC, Intel Xeon).", "survey of an interstitial's places with the learned potential PET-MAD, 2 runs (290 atoms): 71 to 155 s each on 16 vCPUs (Intel Xeon).", "single point with PBEsol, 5 runs (288 to 290 atoms): 436 to 638 s each on 32 vCPUs (AMD EPYC)."]}